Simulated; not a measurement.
{"step": "CN* → C* + N*", "face": "Al₃Ta(110)", "about": "Part of a network of reactions for the thermal atomic layer deposition of Al3Ta on itself. The slab was cut from the crystal at rev-vdW-DF2's lattice (a = 3.846, c = 8.550 Å), and is 8.1 Å thick, with its lowest 57% of atoms held and Al outermost. In rev-vdW-DF2 it had the lowest surface energy of 23 endings of 9 low-index faces that aren't polar, each in its smallest cell, at chemical potentials midway between those of the film's equilibria with its two neighbouring solids. In rev-vdW-DF2's tests of this slab with Cl, CO and an adatom, a finer k-mesh than the energies' moved an energy of adsorption by up to 0.01 eV (0.7%), a wider cell (where the site was the same) by 0.01 eV (0.6%), and more held layers by 0.04 eV (2.3%), where the percentages are of those energies' mean size.", "method": "Plane-wave PAW DFT in our DFT code. rev-vdW-DF2 made the structures and vibrations, from starts that learned potentials proposed, and r²SCAN+rVV10, optB88-vdW and RPBE are single points on those structures. optB88-vdW is close kin to rev-vdW-DF2, so their agreement shows little, and RPBE has no dispersion, so it binds large fragments too weakly. A star marks what is adsorbed. Each fragment is alone in its cell on a clean face, where a film that grows is crowded and rough. Energies are electronic, with no zero-point energy unless they say so. The slab is Al66Ta18, with its lowest 48 atoms held, in a cell of 1.40 nm² by 22.5 Å, with a dipole correction. Its k-mesh is 2×2 shifted for structures and 3×3 for energies, which are extrapolated from a Gaussian smearing of 0.2 eV. Each energy had a search for lower electronic states. rev-vdW-DF2's also tested for a magnet, and the other methods have spin only where it found one. Wavenumbers are with the slab held still, so by the reduced mass the stretch of a bond to one of its atoms is too low, by up to about half where that atom is much the lighter. Reactants and products are each at their lowest found, and apart, from runs that aren't among those timed here. Atoms count as bonded within 1.22 times the sum of their covalent radii plus 0.1 Å, and hollows of different stacking aren't told apart.", "search": "The learned potential PET-MAD began 18 scans and 40 guesses with the bonds half made, and refined the lowest, which it also tried at 24 other places. Another learned potential climbed from 32 copies of the lowest tops. DFT tried 1 of the lowest paths, and a lower one may exist. Moves between sites and conformers are taken to be faster than the step. One calculator jumped between all these structures, which is the likely cause of any warning on its trajectory's energy.", "known_errors": ["Against 15 barriers of small molecules on Ru, Rh, Ir and NiAl, derived from measurements (three are those of functionals that match molecular beams, one of them RPBE), the mean absolute error was 0.41 eV (46% of the mean size) in rev-vdW-DF2, 0.50 (55%) in r²SCAN+rVV10, 0.35 (39%) in optB88-vdW and 0.16 (18%) in RPBE. On average rev-vdW-DF2 put the 7 from the gas 0.56 eV (77%) too low, the 5 splittings on the surface 0.29 eV (31%) too low and the 3 recombinations 0.28 eV (22%) too high. In rev-vdW-DF2, 29 differences between them of over 0.2 eV (0.87 on average) were 58% off, and 86% had the right sign. So rev-vdW-DF2 missed our pass mark (0.2 eV and 25%, with differences under 50% off and 85% right in sign). RPBE met it. Trends between faces are barely tested. No measured case had a halogen, a precursor or a large ligand, or was on Mo or a silicide.", "A random 162 steps were searched again on PET-MAD alone, about three times as hard and from another seed. In rev-vdW-DF2 its top was over 0.1 eV lower (about 14% of a typical barrier) in 24, and that much higher in 11. Only 10 of the lower ones were converged saddles that lead to the products, and those were at most 0.5 eV lower.", "As a test of the program alone, VASP made r²SCAN+rVV10 single points on the same structures for 1099 steps of smaller fragments without spin. Its barriers differed from our DFT code's by a mean 0.004 eV (0.6% of their mean size), and by at most 0.03."], "outcome": "The top is a saddle that was converged on DFT's forces, with a negative curvature along its mode. DFT relaxations from its two sides gave the structures before and after it. Those could stop at 0.05 eV/Å, so either may be a shelf and no true minimum.", "top_above_the_reactants_eV": {"rev-vdW-DF2": 1.44, "r²SCAN+rVV10": 1.64, "optB88-vdW": 1.34, "RPBE": 1.58, "range": "0.30 eV, 20% of their mean size (0.30 eV without RPBE)"}, "reaction_energy_eV": {"rev-vdW-DF2": 0.29, "r²SCAN+rVV10": 0.42, "optB88-vdW": 0.18, "RPBE": 0.51, "range": "0.33 eV, 94% of their mean size (0.24 eV without RPBE)", "signs": "agree"}, "rates": {"about": "By transition-state theory, at kT/h over the highest in free energy of the top and the two sides, with no tunnelling, diffusion or count of equivalent paths. Where two fragments meet, a constant is per site, and is to be multiplied by both coverages. The adsorbate's atoms vibrate harmonically on a rigid slab, with imaginary modes and those under 50 cm⁻¹ raised to that, which understates the entropy of what is loosely bound.", "°C": [200, 300, 400], "forward": {"rev-vdW-DF2_zero_point_change_to_the_top_eV": -0.06, "rev-vdW-DF2_prefactor_over_the_top_at_300_°C_per_s": "6.1e+12", "log10_rate_constant_per_s": {"rev-vdW-DF2": [-1.9, 0.7, 2.5], "r²SCAN+rVV10": [-4.1, -1.1, 1.0], "optB88-vdW": [-0.9, 1.5, 3.2], "RPBE": [-3.4, -0.5, 1.5], "range": [3.2, 2.6, 2.2], "range_without_RPBE": [3.2, 2.6, 2.2]}}, "backward": {"rev-vdW-DF2_zero_point_change_to_the_top_eV": -0.04, "rev-vdW-DF2_prefactor_over_the_top_at_300_°C_per_s": "1.0e+13", "log10_rate_constant_per_s": {"rev-vdW-DF2": [1.2, 3.3, 4.8], "r²SCAN+rVV10": [0.3, 2.6, 4.2], "optB88-vdW": [0.9, 3.1, 4.6], "RPBE": [2.0, 3.9, 5.3], "range": [1.7, 1.3, 1.1], "range_without_RPBE": [0.9, 0.7, 0.6]}}}, "in_rev-vdW-DF2": {"apart": {"CN*": "C to 2 Al and 1 Ta; N to 2 Al", "C*": "C to 3 Al and 1 Ta", "N*": "N to 2 Al and 1 Ta"}, "along_the_path": {"before": {"eV_against_the_top_on_the_structures_mesh": -1.19, "parting_C1–N2_Å": 1.4, "bonded": "C to 2 Al and 1 Ta; N to 2 Al and 1 Ta"}, "top": {"eV_against_the_top_on_the_structures_mesh": 0.0, "parting_C1–N2_Å": 2.23, "bonded": "C to 2 Al and 1 Ta; N to 2 Al and 1 Ta"}, "after": {"eV_against_the_top_on_the_structures_mesh": -0.69, "parting_C1–N2_Å": 3.02, "bonded": "C to 2 Al and 1 Ta; N to 2 Al and 1 Ta"}}, "at_the_top": {"bonds_to_the_slab_Å": {"C1–Al(s)": [1.94, 1.94], "C1–Ta(s)": [2.08], "N2–Al(s)": [1.84, 1.84], "N2–Ta(s)": [2.36]}, "bader_charge_e": -3.67, "bader_charges_e": {"C1": -1.83, "N2": -1.84}, "work_function_eV": {"clean": 4.01, "with_it": 4.3}, "d_band_centre_of_the_bonded_atoms_when_clean_eV": 0.47, "largest_move_of_a_slab_atom_Å": 0.22, "wavenumbers_cm-1": "121i 327 464 466 563 636", "structure_Å": "C1 0.00 0.00 0.63; N2 0.00 2.22 0.82; Ta(s) 0.00 1.00 -1.20; Al(s) 1.49 -1.16 0.17; Al(s) -1.49 -1.16 0.16; Al(s) -1.45 3.12 0.13; Al(s) 1.45 3.12 0.13"}}, "run_times": ["a search for a fragment's poses with the learned potential PET-MAD (86 atoms): 193 s on 16 vCPUs (AMD EPYC).", "a search for a step's saddles with the learned potential PET-MAD (86 atoms): 984 s on 16 vCPUs (Intel Xeon).", "rev-vdW-DF2 search for a saddle and its ends in our DFT code, with the learned potential PET-MAD choosing the steps (86 atoms): 1,463 s on 16 vCPUs (Intel Xeon).", "rev-vdW-DF2 relaxation of a slab in our DFT code (84 atoms): 35 s on 16 vCPUs (AMD EPYC).", "rev-vdW-DF2 single point on a slab in our DFT code, with a search for lower electronic states, 3 runs (84 to 86 atoms): 15 to 189 s each on 16 vCPUs (AMD EPYC).", "r²SCAN+rVV10 single point on a slab in our DFT code, with a search for lower electronic states, 2 runs (84 to 86 atoms): 89 to 314 s each on 16 vCPUs (AMD EPYC, Intel Xeon).", "optB88-vdW single point on a slab in our DFT code, with a search for lower electronic states, 2 runs (84 to 86 atoms): 43 to 133 s each on 16 vCPUs (AMD EPYC, Intel Xeon).", "RPBE single point on a slab in our DFT code, with a search for lower electronic states, 2 runs (84 to 86 atoms): 25 to 80 s each on 16 vCPUs (AMD EPYC, Intel Xeon).", "searches for saddles and their ends with a learned potential, and not DFT (86 atoms): 18 s on one shared H100.", "rev-vdW-DF2 force constants of an adsorbate by finite differences in our DFT code (86 atoms): 177 s on 16 vCPUs (AMD EPYC)."]}